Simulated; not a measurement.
{"step": "cyclo[C(O)CH2CH2CHCHCH2CH2CH]* → cyclo[C(O)CH2CH2CCHCH2CH2CH]* + H*", "face": "Pt(111)", "about": "Part of a network of reactions for the thermal atomic layer deposition of Pt on itself. The slab was cut from the crystal at rev-vdW-DF2's lattice (a = 3.954 Å), and is 6.8 Å thick, with its lowest 50% of atoms held. In rev-vdW-DF2's tests of this slab with Cl, CO and an adatom, a finer k-mesh than the energies' moved an energy of adsorption by up to 0.02 eV (1.5%), a wider cell (where the site was the same) by 0.03 eV (1.7%), and more held layers by 0.04 eV (2.7%), where the percentages are of those energies' mean size.", "method": "Plane-wave PAW DFT in our DFT code. rev-vdW-DF2 made the structures and vibrations, from starts that learned potentials proposed, and r²SCAN+rVV10, optB88-vdW and RPBE are single points on those structures. optB88-vdW is close kin to rev-vdW-DF2, so their agreement shows little, and RPBE has no dispersion, so it binds large fragments too weakly. A star marks what is adsorbed. Each fragment is alone in its cell on a clean face, where a film that grows is crowded and rough. Energies are electronic, with no zero-point energy unless they say so. The slab is Pt76, with its lowest 38 atoms held, in a cell of 1.29 nm² by 25 Å, with a dipole correction. Its k-mesh is 2×2 shifted for structures and 3×3 shifted for energies, which are extrapolated from a Gaussian smearing of 0.2 eV. Each energy had a search for lower electronic states. rev-vdW-DF2's also tested for a magnet, and the other methods have spin only where it found one. Wavenumbers are with the slab held still, so by the reduced mass the stretch of a bond to one of its atoms is too low, by up to about half where that atom is much the lighter. Reactants and products are each at their lowest found, and apart, from runs that aren't among those timed here. Atoms count as bonded within 1.22 times the sum of their covalent radii plus 0.1 Å, and hollows of different stacking aren't told apart.", "search": "The learned potential PET-MAD began 18 scans and 40 guesses with the bonds half made, and refined the lowest, which it also tried at 24 other places. Another learned potential climbed from 32 copies of the lowest tops. DFT tried 2 of the lowest paths, and a lower one may exist. Moves between sites and conformers are taken to be faster than the step. One calculator jumped between all these structures, which is the likely cause of any warning on its trajectory's energy.", "known_errors": ["Against 15 barriers of small molecules on Ru, Rh, Ir and NiAl, derived from measurements (three are those of functionals that match molecular beams, one of them RPBE), the mean absolute error was 0.41 eV (46% of the mean size) in rev-vdW-DF2, 0.50 (55%) in r²SCAN+rVV10, 0.35 (39%) in optB88-vdW and 0.16 (18%) in RPBE. On average rev-vdW-DF2 put the 7 from the gas 0.56 eV (77%) too low, the 5 splittings on the surface 0.29 eV (31%) too low and the 3 recombinations 0.28 eV (22%) too high. In rev-vdW-DF2, 29 differences between them of over 0.2 eV (0.87 on average) were 58% off, and 86% had the right sign. So rev-vdW-DF2 missed our pass mark (0.2 eV and 25%, with differences under 50% off and 85% right in sign). RPBE met it. Trends between faces are barely tested. No measured case had a halogen, a precursor or a large ligand, or was on Mo or a silicide.", "A random 162 steps were searched again on PET-MAD alone, about three times as hard and from another seed. In rev-vdW-DF2 its top was over 0.1 eV lower (about 14% of a typical barrier) in 24, and that much higher in 11. Only 10 of the lower ones were converged saddles that lead to the products, and those were at most 0.5 eV lower.", "As a test of the program alone, VASP made r²SCAN+rVV10 single points on the same structures for 1099 steps of smaller fragments without spin. Its barriers differed from our DFT code's by a mean 0.004 eV (0.6% of their mean size), and by at most 0.03."], "outcome": "The top is a saddle that was converged on DFT's forces, with a negative curvature along its mode. DFT relaxations from its two sides gave the structures before and after it. Those could stop at 0.05 eV/Å, so either may be a shelf and no true minimum.", "top_above_the_reactants_eV": {"rev-vdW-DF2": 0.66, "r²SCAN+rVV10": 0.61, "optB88-vdW": 0.78, "RPBE": 0.84, "range": "0.23 eV, 32% of their mean size (0.17 eV without RPBE)"}, "reaction_energy_eV": {"rev-vdW-DF2": -0.03, "r²SCAN+rVV10": -0.14, "optB88-vdW": 0.1, "RPBE": 0.16, "range": "0.30 eV, 279% of their mean size (0.24 eV without RPBE)", "signs": "differ"}, "rates": {"about": "By transition-state theory, at kT/h over the highest in free energy of the top and the two sides, with no tunnelling, diffusion or count of equivalent paths. Where two fragments meet, a constant is per site, and is to be multiplied by both coverages. The adsorbate's atoms vibrate harmonically on a rigid slab, with imaginary modes and those under 50 cm⁻¹ raised to that, which understates the entropy of what is loosely bound.", "°C": [200, 300, 400], "forward": {"rev-vdW-DF2_zero_point_change_to_the_top_eV": -0.15, "rev-vdW-DF2_prefactor_over_the_top_at_300_°C_per_s": "8.0e+12", "log10_rate_constant_per_s": {"rev-vdW-DF2": [7.4, 8.4, 9.2], "r²SCAN+rVV10": [7.9, 8.9, 9.5], "optB88-vdW": [6.1, 7.4, 8.3], "RPBE": [5.5, 6.8, 7.8], "range": [2.4, 2.1, 1.7], "range_without_RPBE": [1.8, 1.5, 1.2]}}, "backward": {"rev-vdW-DF2_zero_point_change_to_the_top_eV": 0.03, "rev-vdW-DF2_prefactor_over_the_top_at_300_°C_per_s": "9.3e+12", "log10_rate_constant_per_s": {"rev-vdW-DF2": [5.2, 6.6, 7.5], "r²SCAN+rVV10": [4.6, 6.1, 7.1], "optB88-vdW": [5.3, 6.7, 7.6], "RPBE": [5.3, 6.7, 7.6], "range": [0.7, 0.6, 0.5], "range_without_RPBE": [0.7, 0.6, 0.5]}}}, "in_rev-vdW-DF2": {"apart": {"cyclo[C(O)CH2CH2CHCHCH2CH2CH]*": "O to 1 Pt; C to 1 Pt (×3)", "H*": "H to 3 Pt", "cyclo[C(O)CH2CH2CCHCH2CH2CH]*": "O to 1 Pt; C to 1 Pt (×2); C to 2 Pt"}, "along_the_path": {"before": {"eV_against_the_top_on_the_structures_mesh": -0.65, "parting_C13–H14_Å": 1.11, "bonded": "O to 1 Pt; C to 1 Pt (×3)"}, "top": {"eV_against_the_top_on_the_structures_mesh": 0.0, "parting_C13–H14_Å": 1.57, "bonded": "O to 1 Pt; C to 1 Pt (×2); C to 2 Pt; H to 1 Pt"}, "after": {"eV_against_the_top_on_the_structures_mesh": -0.63, "parting_C13–H14_Å": 3.0, "bonded": "O to 1 Pt; C to 1 Pt (×2); C to 2 Pt; H to 2 Pt"}}, "at_the_top": {"bonds_to_the_slab_Å": {"O1–Pt(s)": [2.15], "C3–Pt(s)": [2.12], "C11–Pt(s)": [2.08], "C13–Pt(s)": [2.09, 2.28], "H14–Pt(s)": [1.62]}, "own_bonds_Å": {"O1–C2": 1.27, "C2–C3": 1.48, "C3–C5": 1.52, "C5–C8": 1.54, "C8–C11": 1.52, "C11–C13": 1.5, "C13–C15": 1.53, "C2–C18": 1.51, "C15–C18": 1.56}, "bader_charge_e": -0.05, "bader_charges_e": {"O1": -1.04, "C2": 0.8, "C3": -0.07, "C5": 0.04, "C8": 0.04, "C11": -0.04, "C13": -0.13, "C15": 0.05, "C18": 0.03}, "work_function_eV": {"clean": 5.95, "with_it": 4.58}, "d_band_centre_of_the_bonded_atoms_when_clean_eV": -2.18, "largest_move_of_a_slab_atom_Å": 0.23, "wavenumbers_cm-1": "761i 94 116 141 189 215 230 241 263 305 318 385 421 468 522 544 586 606 654 674 748 765 807 822 847 927 948 955 968 1001 1005 1075 1131 1155 1173 1189 1213 1227 1248 1268 1283 1301 1336 1342 1408 1411 1417 1440 1448 1990 2870 2880 2888 2891 2895 2930 2962 2970 2974 3022", "structure_Å": "O1 0.00 0.00 2.15; C2 -1.20 0.09 2.56; C3 -2.04 1.26 2.23; H4 -1.39 2.14 2.35; C5 -3.34 1.45 3.01; H6 -3.84 2.33 2.57; H7 -3.07 1.75 4.04; C8 -4.35 0.30 3.09; H9 -5.36 0.75 3.15; H10 -4.22 -0.24 4.05; C11 -4.44 -0.77 2.00; H12 -5.38 -1.31 2.19; C13 -3.33 -1.76 1.76; H14 -4.10 -3.12 1.78; C15 -2.44 -2.16 2.94; H16 -1.73 -2.93 2.60; H17 -3.05 -2.61 3.74; C18 -1.63 -0.97 3.55; H19 -2.21 -0.50 4.35; H20 -0.71 -1.39 3.99; Pt(s) 0.26 0.35 0.04; Pt(s) -2.33 1.45 0.14; Pt(s) -4.67 -0.12 0.04; Pt(s) -4.25 -3.10 0.16; Pt(s) -2.12 -1.33 0.11"}}, "run_times": ["a search for a fragment's poses with the learned potential PET-MAD (96 atoms): 1,409 s on 16 vCPUs (Intel Xeon).", "a search for a step's saddles with the learned potential PET-MAD (96 atoms): 978 s on 16 vCPUs (AMD EPYC).", "rev-vdW-DF2 search for a saddle and its ends in our DFT code, with the learned potential PET-MAD choosing the steps (96 atoms): 2,497 s on 16 vCPUs (Intel Xeon).", "rev-vdW-DF2 relaxation of a slab in our DFT code (76 atoms): 85 s on 16 vCPUs (Intel Xeon).", "rev-vdW-DF2 single point on a slab in our DFT code, with a search for lower electronic states, 3 runs (76 to 96 atoms): 26 to 501 s each on 16 vCPUs (AMD EPYC).", "r²SCAN+rVV10 single point on a slab in our DFT code, with a search for lower electronic states, 2 runs (76 to 96 atoms): 201 to 631 s each on 16 vCPUs (AMD EPYC, Intel Xeon).", "optB88-vdW single point on a slab in our DFT code, with a search for lower electronic states, 2 runs (76 to 96 atoms): 106 to 340 s each on 16 vCPUs (AMD EPYC, Intel Xeon).", "RPBE single point on a slab in our DFT code, with a search for lower electronic states, 2 runs (76 to 96 atoms): 88 to 92 s each on 16 vCPUs (Intel Xeon).", "searches for saddles and their ends with a learned potential, and not DFT (96 atoms): 16 s on one shared H100.", "rev-vdW-DF2 force constants of an adsorbate by finite differences in our DFT code, 4 runs (96 atoms): 692 to 1,353 s each on 16 vCPUs (AMD EPYC)."]}